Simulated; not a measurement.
{"formula": "Ag5AsS5", "space_group": "C2/m", "property": "orbital make-up of the electronic states", "method": {"name": "r²SCAN, with Löwdin's projections of the states", "program": "our DFT code", "known_error": "In our tests on 61 crystals, our DFT code and VASP agreed within 0.05 eV on a centre and 1 point on a share nine times in ten, but another choice of orbitals often changes a share by 10 to 60% of itself, and typically moves a centre by 0.1 eV, or by 0.3 for an early metal's d and 0.7 for a metal's p."}, "notes": ["Our DFT code projects the states on free atoms' orbitals, made orthogonal by Löwdin's method, and our own script averages over energy, so counts and shares are approximate.", "A shell's centre is the mean energy of the middle 80% of its filled states, over all its element's atoms, and its marks are the means around their 10% and 90% points. Its count includes its share of the bonds, so a formally empty shell has one too.", "Energies are from the Fermi level, and states are counted down to −12 eV, or −17 for As 4s, As 4p and S 3p. A shell may have gaps between its marks, so its centre is a mean and needn't be a level. Weight in a distant band can pull a mark far out, and the centre too.", "Densities of states are of both spins, and are converged to about 5%, except beside narrow peaks and in dips. Those at the Fermi level are averaged over about 0.1 eV, so beside a steep edge they take in its tail.", "The rest of the states lies in shells that aren't named, such as most elements' outer s, or in no orbital, as between the atoms. Most metals' empty p shells aren't projected on, so their neighbours' counts and shares take in part of that weight."], "values": {"filled_shells": {"Ag 4d": {"electrons_per_atom": 9.7, "centre_eV": -4.06, "lower_mark_eV": -5.4, "upper_mark_eV": -2.5}, "As 4s": {"electrons_per_atom": 1.9, "centre_eV": -10.69, "lower_mark_eV": -15.1, "upper_mark_eV": -2.5}, "As 4p": {"electrons_per_atom": 2.6, "centre_eV": null, "lower_mark_eV": null, "upper_mark_eV": -1.6}, "S 3p": {"electrons_per_atom": 4.7, "centre_eV": -3.55, "lower_mark_eV": -6.1, "upper_mark_eV": -0.8}}, "states_at_the_fermi_level_per_eV_per_atom": 0.38, "mean_states_per_eV_per_atom_in_ranges_from_the_fermi_level": {"−1.5 to 0 eV": 0.45, "−0.3 to 0 eV": 0.41, "0 to 0.3 eV": 0.34, "0 to 1.5 eV": 0.16}, "shares_at_the_fermi_level_percent": {"S 3p": 59, "Ag 4d": 23, "As 4p": 9, "As 4s": 2, "the rest": 8}, "states_at_the_fermi_level_per_eV_per_atom_of_its_element": {"Ag 4d": 0.19, "As 4s": 0.078, "As 4p": 0.35, "S 3p": 0.48}}, "structure": {"cell": {"a": 11.963, "b": 5.081, "c": 7.331, "beta": 107.88}, "sites": [["Ag", "2a", 0, 0, 0], ["Ag", "4i", 0.3387, 0, 0.6791], ["Ag", "4i", 0.3471, 0, 0.1526], ["As", "2c", 0, 0, 0.5], ["S", "2d", 0, 0.5, 0.5], ["S", "4i", 0.1475, 0, 0.3168], ["S", "4i", 0.1649, 0, 0.8255]], "relaxed_in": "r²SCAN", "starting_structure": "a calculated one from the Alexandria database"}, "ground_state": {"method": "r²SCAN", "program": "our DFT code", "energy_above_hull_meV_per_atom": 96, "magnetic_order": "none"}, "notes_on_the_results": {"notes": ["Part of As 4p lies far down, among the s bands, which pull its lower mark down to −13.5 eV, and can pull its centre too, which comes out at −5.55 eV, so neither is given as a value.", "Within 1.5 eV of the Fermi level the density of states, per eV and atom and averaged over about 0.1 eV, is highest (0.62) at the lower end of that range. Within 1.5 eV of the Fermi level it is lowest (0.044) at +1.10 eV."]}, "run_times": {"this_property": ["Our DFT code, r²SCAN single point with density of states (11 atoms, 320 k-points, 1,960-point k-mesh for the density of states): 46 s on 16 vCPUs (AMD EPYC)."]}}